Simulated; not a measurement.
{"material": "amorphous Ta₅₀Bi₃₀Al₁₂Nb₈ oxide", "nominal_atomic_percent": {"Al": 3.9, "Bi": 9.74, "Nb": 2.6, "O": 67.53, "Ta": 16.23}, "how_its_cells_were_made": "The learned potential PET-MAD-S 1.6 cooled 6 melts of about 98 atoms (starting temperature 4000 to 4500 K) at 88 to 99 K/ps, with its pressure corrected to DFT's, to 45% of their starting temperature, and then to 300 K in a few ps. VASP, in r²SCAN+rVV10 without spin, then relaxed each glass's atoms and volume at 0 K. Springs kept the hot anions from pairing. So fast a quench leaves more disorder than a real glass has, and the composition may really crystallise or unmix.", "cell": "Number 4 of 6. One cell's values scatter about the glass's.", "atoms_in_the_cell": {"Al": 4, "Bi": 10, "Nb": 2, "O": 66, "Ta": 16}, "structure": {"method": "A learned potential's quench, last relaxed in r²SCAN+rVV10 by our DFT code.", "cubic_cell_side_angstrom": 11.366, "positions_angstrom": {"Al": [[9.94, 6.04, 7.51], [8.86, 0.25, 2.77], [4.13, 4.08, 2.05], [6.76, 2.79, 7.11]], "Bi": [[10.49, 3.43, 9.62], [7.22, 6.31, 1.55], [2.0, 9.72, 7.07], [2.75, 4.95, 9.2], [1.93, 0.67, 3.68], [5.73, 7.06, 5.23], [9.54, 3.55, 1.71], [9.56, 1.49, 6.16], [5.72, 3.65, 10.93], [5.85, 9.45, 1.54]], "Nb": [[7.26, 5.7, 8.61], [1.57, 8.13, 2.35]], "O": [[3.6, 2.84, 9.49], [10.64, 4.68, 0.0], [5.65, 4.73, 1.42], [10.62, 1.33, 8.08], [7.97, 1.59, 7.68], [9.75, 6.0, 5.72], [1.71, 3.77, 10.84], [7.35, 3.76, 3.57], [10.1, 8.66, 6.04], [5.77, 2.64, 5.64], [7.28, 8.52, 5.7], [7.28, 6.3, 3.79], [5.66, 1.61, 8.17], [2.7, 8.47, 0.79], [5.39, 9.05, 3.77], [3.96, 4.91, 6.09], [2.07, 1.22, 1.6], [0.58, 10.79, 5.71], [3.46, 7.69, 9.07], [11.05, 3.18, 6.06], [8.77, 7.25, 8.11], [2.66, 4.96, 1.92], [6.61, 2.02, 1.57], [5.12, 7.26, 1.17], [7.53, 8.36, 1.63], [3.31, 10.8, 5.47], [4.74, 8.83, 6.56], [0.0, 1.61, 3.84], [0.5, 6.77, 1.51], [6.31, 11.14, 6.28], [7.22, 0.23, 10.07], [6.43, 4.08, 8.29], [8.92, 2.49, 10.7], [1.99, 0.36, 8.31], [7.21, 5.61, 10.42], [0.29, 3.81, 2.19], [10.03, 11.12, 10.45], [1.35, 8.24, 5.63], [3.38, 2.13, 6.92], [6.94, 9.35, 8.38], [4.01, 2.91, 0.74], [1.06, 9.88, 3.1], [0.24, 9.77, 8.47], [9.87, 4.22, 3.89], [9.72, 10.47, 3.75], [9.64, 1.38, 1.61], [1.11, 5.26, 4.68], [7.18, 5.71, 6.3], [8.71, 10.67, 7.41], [4.77, 10.72, 8.47], [11.14, 7.72, 3.79], [3.51, 0.59, 10.47], [4.59, 3.24, 3.51], [2.07, 6.27, 10.83], [4.43, 5.46, 10.4], [0.28, 6.31, 7.36], [5.11, 8.78, 10.51], [7.96, 10.94, 1.38], [7.91, 1.13, 3.93], [0.8, 1.38, 10.47], [8.23, 3.38, 6.09], [5.94, 7.0, 8.26], [2.74, 7.44, 3.38], [5.21, 0.48, 3.77], [2.22, 2.86, 4.51], [9.19, 4.8, 8.48]], "Ta": [[3.84, 7.38, 11.07], [8.63, 0.63, 11.27], [8.47, 8.84, 7.04], [5.02, 8.7, 8.49], [1.1, 5.1, 0.87], [0.29, 6.69, 5.45], [2.5, 1.91, 11.32], [6.36, 2.11, 3.36], [3.93, 3.25, 5.47], [0.14, 0.13, 9.13], [6.89, 0.0, 8.14], [5.07, 10.43, 5.06], [3.79, 1.16, 8.55], [11.07, 9.55, 4.57], [0.33, 3.43, 4.35], [8.24, 4.88, 4.88]]}}, "density": {"method": "The volume that VASP's r²SCAN+rVV10 gave after the learned potential's quench.", "known_error": "It was 4% from the measured density (root mean square) in 45 oxide glasses and dense films.", "g_per_cm3": 7.16}, "thermal_conductivity": {"method": "Calculated by the harmonic theory of Allen and Feldman, in r²SCAN+rVV10 without spin, by our plane-wave PAW DFT code. That relaxed the cell's atoms again at its volume, to 0.003 eV/Å, and found its force constants by perturbation theory, at 500 eV and Γ. They were interpolated to 4×4×4 wavevectors, with the long-ranged forces of the Born charges. A mode's diffusivity sums its couplings to the others by the heat flux, and we gave that sum's delta function a Gaussian's standard deviation of 1.1 meV, which is four spacings of the lower half of the modes. The modes have Bose–Einstein statistics, and the structure is frozen at every temperature. Anharmonicity, the long free paths of sound waves, any electrons' heat and a film's interfaces are left out.", "known_error": "It usually reads low, and it failed its check on films. For about 55 bulk oxide glasses at room temperature, it gave a median 0.8 of the measured value, and 0.65 to 1.1 for eight in ten. About a quarter of those were measured as diffusivities, which we multiplied by our own heat capacities. For 19 oxide and nitride films the median was 0.8 too, but that range was 0.5 to 1.6, and it predicted the changes between one laboratory's films no better than assuming none. In–Zn and In–Ga–Zn oxides read 0.45 to 0.75, and no oxide of Hf or Zr could be checked. Other temperatures are nearly unchecked, and the cold values can be much lower still, as Si₃N₄'s was at 100 K.", "at_300_k_w_per_m_k": 0.551, "along_x_y_and_z_at_300_k_w_per_m_k": [0.526, 0.593, 0.534], "by_temperature_w_per_m_k": {"100 K": 0.278, "150 K": 0.378, "200 K": 0.453, "250 K": 0.51, "300 K": 0.551, "400 K": 0.605, "500 K": 0.635, "600 K": 0.654}}, "dielectric_response": {"method": "Perturbation theory in r²SCAN+rVV10 by our DFT code, on a shifted 2×2×2 mesh, with the ions' part from the harmonic modes at Γ. One soft mode can dominate that part in a cell.", "known_error": "These weren't themselves checked against measurements. In 356 oxide cells both constants were a median 2% above those of a method in VASP, whose static constant erred by about 25% against measured oxides. That one was 1.6 to 1.8 times too high for five of nine films with much La or Zr, and only 0.4 to 0.6 of the four highest measured constants, those of Nb₂O₅, SrTa₂O₆, LaLuO₃ and a bismuth borate.", "electronic_dielectric_constant": 4.26, "static_dielectric_constant": 23.8, "mean_born_charges_e": {"Al": 2.99, "Bi": 4.2, "Nb": 5.33, "O": -2.42, "Ta": 5.93}}, "run_times": ["r²SCAN+rVV10 relaxation, perturbation theory with a field and Allen–Feldman sums in our DFT code (98 atoms): 760 s on 16 vCPUs (AMD EPYC)."]}